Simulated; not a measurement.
{"formula": "SrCa4S5", "space_group": "C2/m", "property": "effective masses", "method": {"name": "r²SCAN without spin–orbit coupling or phonons, as the bare bands' conductivity masses, averaged over each edge's carriers at 300 K", "program": "The DFT code and BoltzTraP2 26.3.1", "known_error": "In our tests against HSE06 with spin–orbit coupling, r²SCAN's mean masses were 8% off for the electrons of 12 semiconductors and 13% off for the holes of nine, which were mostly too light."}, "notes": ["A carrier's mass is the harmonic mean over directions.", "The distance to the next band is the least at one k-point, among the states within 0.1 eV of the edge.", "Coordinates of k are in the reciprocal axes of the conventional cell.", "The remaining notes are on the crystal's structure and ground state.", "The gap in r²SCAN is typically 20 to 30% too narrow, by our tests."], "structure": {"cell": {"a": 13.527, "b": 4.077, "c": 9.996, "beta": 119.49}, "sites": [["Sr", "2a", 0, 0, 0], ["Ca", "4i", 0.2001, 0, 0.7967], ["Ca", "4i", 0.4008, 0, 0.5986], ["S", "2c", 0, 0, 0.5], ["S", "4i", 0.203, 0, 0.3069], ["S", "4i", 0.3954, 0, 0.1051]], "relaxed_in": "r²SCAN", "starting_structure": "a calculated one from the Alexandria database"}, "values": {"electron_mass_mₑ": 0.43, "electron_masses_by_direction_mₑ": {"at 22° from the normal to the ab plane": 0.44, "across that direction": 0.43}, "electron_density_of_states_mass_mₑ": 1.1, "effective_density_of_conduction_states_at_300_K_per_cm3": 2.7e+19, "conduction_bottom_at": "zone-boundary point k = (1, 0, 0)", "distance_to_the_next_conduction_band_eV": 1.18, "hole_mass_mₑ": 0.91, "hole_masses_by_direction_mₑ": {"at 14° from [101]": 0.9, "along b": 0.91, "at 6° from [10−1]": 0.92}, "hole_density_of_states_mass_mₑ": 1.7, "effective_density_of_valence_states_at_300_K_per_cm3": 5.6e+19, "valence_top_at": "Γ", "distance_to_the_next_valence_band_eV": 0.0}, "ground_state": {"method": "r²SCAN", "program": "dft", "energy_above_hull_meV_per_atom": 11, "magnetic_order": "none"}, "notes_on_the_results": {"notes": ["Two bands meet at the valence top."]}, "run_times": {"this_property": ["r²SCAN single point with band energies, 2 runs (10 atoms, 48 k-points): 9 s (bands at 31 k-points) and 15 s (bands at 69 k-points) on 4 vCPUs (AMD EPYC).", "r²SCAN single point with band energies, 4 runs (10 atoms, 48 k-points): from 9 s to 15 s (both of those: bands at 320 k-points) on 16 vCPUs (AMD EPYC), summing to 48 s.", "BoltzTraP2, band interpolation and Boltzmann transport (10 atoms, 5 bands, 620 irreducible k-points): 33 s on 4 vCPUs (Intel Xeon).", "Together these used 17 vCPU-minutes."]}}